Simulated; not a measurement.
{"formula": "CaIr4B4", "space_group": "P4_2/nmc", "property": "Bader charges", "method": {"name": "r²SCAN, with Bader's analysis of the density", "program": "our DFT code", "known_error": "In our tests on over 100 crystals, our DFT code's and VASP's mean charges of an element differed by 0.01 e in the median, and by about 0.3 e at most, in perchlorates, where our DFT code's match a calculation with all the electrons."}, "notes": ["A Bader charge is not an oxidation state: in a salt it's usually smaller, and in an alloy it also counts how the atoms share the space.", "Our own script averages the atoms' charges, and gives any maximum of the density on a bond between two like atoms of a non-metal or metalloid to those atoms.", "Electrons between the atoms, as in an electride, count as an atom's unless the density has a maximum there.", "The values leave out spin–orbit coupling."], "structure": {"origin_choice": 2, "cell": {"a": 5.388, "c": 7.365}, "sites": [["Ca", "2a", 0.75, 0.25, 0.75], ["Ir", "8g", 0.25, 0.5028, 0.6062], ["B", "8g", 0.25, 0.0739, 0.9038]], "relaxed_in": "r²SCAN", "starting_structure": "a calculated one from the Alexandria database"}, "values": {"mean_charges_e": {"Ca": 1.42, "Ir": -0.45, "B": 0.09}, "mean_basin_volumes_Å3": {"Ca": 11.3, "Ir": 16.7, "B": 7.2}}, "ground_state": {"method": "r²SCAN", "program": "our DFT code", "energy_above_hull_meV_per_atom": 96, "magnetic_order": "none"}, "notes_on_the_results": {"notes": ["The remaining notes are on the crystal's structure and ground state.", "The crystal lies 96 meV per atom above another structure of this formula, one from Alexandria in space group P4_2/n."]}, "run_times": {"this_property": ["Our DFT code, r²SCAN single point with Bader charges (18 atoms, 400 k-points): 98 s on 4 vCPUs (Intel Xeon)."]}}